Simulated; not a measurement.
{"formula": "Cs2NaFe(CN)6", "space_group": "P2_1/c", "property": "relaxed structure and formation energy", "method": {"name": "r²SCAN", "program": "dft", "known_error": "On compounds other than oxides and halides in our tests, it missed measured formation enthalpies by 0.06 eV per atom and volumes by 1.6% on average. Its competing phases and elements may have used one too. Put on one zero, their energies agreed within 0.13 meV per atom in nine of ten, but about one magnetic run in fifty ended in another state."}, "notes": ["A learned potential took the relaxation's first steps, and DFT finished it. No distortion of lower symmetry was looked for, except any that an order of spins or orbitals brings, so the crystal may be unstable against one.", "The hull is built from a list of measured and predicted phases of these elements, in the same method. Most of those were relaxed by a learned potential and then loosely by DFT, which in a few left the potential's cell as it was.", "In our tests the cohesive energies of 22 transition metals missed by 0.4 eV per atom on average, and a compound carries its elements' errors in proportion.", "A label such as C1 counts that element's sites, in the structure's order.", "Our list of phases has no other structure of this formula, so none was compared.", "r²SCAN can choose the wrong magnetic order, or give one to a crystal that really has none."], "caution": "Some of these results are doubtful; see the notes after them.", "structure": {"cell": {"a": 7.385, "b": 7.834, "c": 13.051, "beta": 123.8}, "sites": [["Cs", "4e", 0.2318, 0.0577, 0.7497], ["Na", "2a", 0, 0, 0], ["Fe", "2d", 0.5, 0, 0.5], ["C", "4e", 0.2699, 0.1429, 0.4767], ["C", "4e", 0.3349, 0.703, 0.9736], ["C", "4e", 0.369, 0.0083, 0.326], ["N", "4e", 0.1293, 0.2296, 0.4621], ["N", "4e", 0.2339, 0.6739, 0.4574], ["N", "4e", 0.2914, 0.0164, 0.2204]], "relaxed_in": "r²SCAN", "before_relaxation": {"source": "a calculated one from the Materials Cloud three-dimensional crystals database, as copied in the data set Massive Atomic Diversity", "space_group": "P4/mnc", "cell": {"a": 7.488, "c": 10.984}, "sites": [["Cs", "4d", 0, 0.5, 0.25], ["Na", "2a", 0, 0, 0], ["Fe", "2b", 0, 0, 0.5], ["C", "4e", 0, 0, 0.3287], ["C", "8h", 0.2819, 0.3749, 0], ["N", "4e", 0, 0, 0.2217], ["N", "8h", 0.145, 0.2982, 0]]}}, "values": {"formation_energy_eV_per_atom": -0.196, "energy_above_hull_meV_per_atom": 95, "cohesive_energy_eV_per_atom": 5.29, "band_gap_eV": 0.91, "gap_is_direct": true, "least_direct_gap_eV": 0.91, "density_g_per_cm3": 2.65, "volume_Å3_per_atom": 19.61, "magnetic_order": "ferromagnetic", "kind_of_order_is_decided_in_this_method": false, "net_moment_μB_per_formula_unit": 1.0, "dimensions_of_bonding": 3, "is_polar": false, "nearest_neighbours_Å": {"C–N": 1.16, "Fe–C": 1.91, "Na–N": 2.46, "Cs–N": 3.25}, "neighbours": {"Cs": "8 N at 3.25 to 3.77 Å and 8 C at 3.53 to 3.79 Å [1 more C at 4.01 Å]", "Na": "6 N (2 at 2.46, 2 at 2.48 and 2 at 2.49 Å) [NaN₆ octahedron]", "Fe": "6 C at 1.91 Å [FeC₆ octahedron]", "C1 and C2": "1 N at 1.16 Å and 1 Fe at 1.91 Å (N–C–Fe 180°)", "C3": "1 N at 1.16 Å, 1 Fe at 1.91 Å (N–C–Fe 179°) and 2 Cs at 3.53 and 3.63 Å", "N1 and N2": "1 C at 1.16 Å, 1 Na at 2.48 to 2.49 Å and 3 Cs at 3.25 to 3.77 Å", "N3": "1 C at 1.16 Å, 1 Na at 2.46 Å and 2 Cs at 3.37 and 3.41 Å"}, "lowest_mixture_of_other_formulas": [{"formula": "CsC2N3", "space_group": "P1", "share_of_atoms": 0.375, "formation_energy_eV_per_atom": -0.25, "structure_is_from": "our own calculations"}, {"formula": "C", "share_of_atoms": 0.188}, {"formula": "Cs2CN2", "space_group": "C2/m", "share_of_atoms": 0.156, "formation_energy_eV_per_atom": -0.566, "structure_is_from": "the Materials Project"}, {"formula": "Na2CN2", "space_group": "C2/m", "share_of_atoms": 0.156, "formation_energy_eV_per_atom": -0.58, "structure_is_from": "the Materials Project"}, {"formula": "FeN", "space_group": "F-43m", "share_of_atoms": 0.125, "formation_energy_eV_per_atom": -0.15, "structure_is_from": "the Materials Project"}], "energy_above_that_mixture_meV_per_atom": 95}, "measured": ["Measured at an unlisted temperature: a = 7.573 Å, b = 7.709 Å, c = 13.249 Å and β = 124.87° (Journal of the Chemical Society. Dalton Transactions, Inorganic Chemistry, page 309, 1977; COD 4031452). The relaxed volume is 1.1% smaller. In the measured cell, the relaxed fractional coordinates put every atom within 0.15 Å of its measured place. One C atom's nearest N in the measured crystal lies at 1.13 Å, and in the relaxed one those two lie 1.16 Å apart. Either the calculation or the measurement may be at fault, since published coordinates are often much less sure than the cell.", "Measured: volume 19.83 Å³/atom (diffraction)."], "notes_on_the_results": {"notes": ["The crystal's relaxation began in space group P4/mnc with 32 atoms in the primitive cell, and didn't keep that symmetry.", "The formation energy is relative to bcc Cs, bcc Na, ferromagnetic bcc Fe, graphite and N₂ molecules.", "The relaxed crystal is itself among the listed phases, one from the Materials Project, and the Materials Project or the COD lists a sample in its space group.", "The magnetic order is undecided, since the lowest states are too close to rank with confidence. The spins lie 7.6 Å or more apart and hardly couple, so they would be paramagnetic at all but the lowest temperatures.", "The band gap is direct, at Γ. Both edges of the gap belong to the minority spin.", "Without a U, the gap in r²SCAN of a compound with moments on an open d shell can be several times too narrow."]}, "run_times": {"relaxation_and_ground_state": ["The learned potential PET-OMat, first guess at the structure, which DFT may not use (32 atoms): 14 s on 4 vCPUs (AMD EPYC).", "r²SCAN single point (32 atoms, 18 k-points, spin-polarised): 59 s on 4 vCPUs (AMD EPYC).", "r²SCAN single point, 5 runs (spin-polarised): from 19 s (32 atoms, 32 k-points, light settings) to 63 s (32 atoms, 128 k-points) on 16 vCPUs (AMD EPYC), summing to 3.2 min.", "r²SCAN relaxation (32 atoms, 36 k-points, spin-polarised, 6 steps): 1.7 min on 16 vCPUs (AMD EPYC).", "r²SCAN single point (32 atoms, 36 k-points, light settings): 14 s on 4 vCPUs (AMD EPYC).", "r²SCAN single point, 19 runs (spin-polarised): from 13 s (32 atoms, 36 k-points, light settings) to 4.1 min (128 atoms, 32 k-points) on 16 vCPUs (AMD EPYC), summing to 26 min.", "r²SCAN relaxation, 4 runs (spin-polarised): from 57 s (64 atoms, 3×3×3 k-mesh, 6 steps) to 7.2 min (128 atoms, 8 k-points, 10 steps) on 16 vCPUs (AMD EPYC), summing to 12 min.", "r²SCAN single point with band energies, 2 runs (32 atoms, 72 k-points, spin-polarised): 41 s (bands at 25 k-points) and 66 s (bands at 97 k-points) on 16 vCPUs (AMD EPYC).", "Together these used 12 vCPU-hours."]}}